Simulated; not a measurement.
{"formula": "BaLaSi2", "space_group": "Cmcm", "property": "magnetic ground state among collinear orders", "method": {"name": "r²SCAN", "program": "dft", "known_error": "On metals with no moment on V to Ni or in an f shell in our tests, it told rightly whether a magnet has a net moment or is an antiferromagnet in 4 of 7, gave moments to 7 of 18 that have no magnetic order, and made weak magnets' moments several times too large. Its competing phases and elements may have used any of our builds. Put on one zero, their energies agreed within 0.13 meV per atom in nine of ten, but about one magnetic run in fifty ended in another state."}, "notes": ["The moments are spins alone, and a site's is that within a sphere whose radius is about 0.4 of its atom's shortest bond."], "caution": "Some of these results are doubtful; see the notes after them.", "structure": {"cell": {"a": 4.662, "b": 15.072, "c": 6.759}, "sites": [["Ba", "4c", 0, 0.2216, 0.25], ["La", "4c", 0, 0.9518, 0.25], ["Si", "8f", 0, 0.4258, 0.5692]], "relaxed_in": "r²SCAN", "starting_structure": "a calculated one from the Materials Project"}, "values": {"magnetic_order": "antiferromagnetic", "kind_of_order_is_decided_in_this_method": true, "net_moment_μB_per_formula_unit": 0.0, "site_moments_μB": {"La": [0.08, -0.08]}, "list_of_orders": [{"order": "the ground state's order", "energy_meV_per_magnetic_atom": -28}, {"order": "parallel spins", "energy_meV_per_magnetic_atom": 0}, {"order": "no moments", "energy_meV_per_magnetic_atom": 69}]}, "ground_state": {"method": "r²SCAN", "program": "dft", "energy_above_hull_meV_per_atom": 0}, "notes_on_the_results": {"notes": ["By their coarse meshes of k-points, the list's energies can be several meV off.", "Spins are opposed in half of the La–La pairs at 3.68 Å and in all at 4.66 Å. The spins form (111) layers 1.5 to 2.2 Å apart, two up and two down. Only some starts reach its moments, and DFT often gives such a metal moments that the real one lacks, so this one's may not be real.", "This is the lowest state found from seven collinear starts. The list's distances and energies, per La, are from rougher runs with fewer k-points, on the structure relaxed from parallel spins. With the two compared states relaxed and with the full k-points, this state lies 28 meV per La below parallel spins. Most of the moment lies outside the spheres of the atoms that count as magnetic, so these energies aren't couplings between those atoms' spins. The list leaves out further states, from −20 up."]}}